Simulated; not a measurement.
{"formula": "GeV4Se4S4", "space_group": "F-43m", "property": "refractive index and optical absorption", "method": {"name": "r²SCAN by independent particles, moved to HSE06's gap, without excitons, local fields, phonons or spin–orbit coupling", "program": "dft", "known_error": "We have no test on magnets, and in our tests on 54 other crystals with direct gaps over 1.2 eV, it missed the refractive index measured below the gap by 3% on average."}, "notes": ["In a magnet one shift for all transitions is crude, and those within an ion's own shell, which colour many such crystals, are missing. Its magnetic order, with its orbitals, has less symmetry than the given structure, and so adds to any difference between polarisations. Domains, or warmth, would average that part out.", "HSE06 can open a false gap in a magnetic chalcogenide, pnictide or intermetallic compound of V, Cr, Fe, Co or Ni that is really a metal, or make a real gap far too wide: in one of our tests three times the measured one.", "The onsets share the error of HSE06's gap. In our tests on 44 magnetic insulators of 3d metals, HSE06 missed the measured gap, mostly an edge of absorption, by 0.7 eV on average, and was usually too wide.", "The remaining notes are on the crystal's structure and ground state.", "r²SCAN can choose the wrong magnetic order, or give one to a crystal that really has none."], "caution": "Some of these results are doubtful; see the notes after them.", "structure": {"cell": {"a": 10.149}, "sites": [["Ge", "4a", 0, 0, 0], ["V", "16e", 0.3968, 0.3968, 0.3968], ["Se", "16e", 0.1358, 0.1358, 0.1358], ["S", "16e", 0.6225, 0.6225, 0.6225]], "relaxed_in": "r²SCAN", "starting_structure": "a calculated one from the Open Quantum Materials Database"}, "values": {"refractive_index_at_long_wavelengths": 3.64, "electronic_permittivity": 13.3, "refractive_index_at_589_nm": 3.72, "abbe_number": null, "onset_of_direct_absorption_at_1_per_μm_eV": 0.78, "onset_above_band_gap_eV": 0.03, "onset_of_direct_absorption_at_10_per_μm_eV": 1.03, "direct_absorption_at_589_nm_per_μm": 23, "efficiency_of_an_ideal_solar_cell_0.5_μm_thick_by_direct_absorption_percent": 23.9}, "ground_state": {"method": "r²SCAN", "program": "dft", "energy_above_hull_meV_per_atom": 9, "magnetic_order": "antiferromagnetic", "kind_of_order_is_decided_in_this_method": false}, "notes_on_the_results": {"notes": ["Every transition is moved up by 0.37 eV, which makes the least direct gap 0.74 eV, as in HSE06. That is also its band gap.", "The transition across r²SCAN's least direct gap is weak: its Kane energy 2|p|²/m is 0.18 eV, as a mean over polarisations. The first transition at that point whose mean Kane energy is 1 eV or more lies 1.69 eV higher.", "The polarisations' onsets lie close together: their spread, from where one reaches 1 per μm to where all do, is 0.06 eV.", "Up to 8 eV, the mean ε₂, smoothed, has peaks of 9.4 at 1.1 eV, 11 at 2.3 eV, 11 at 3.2 eV and 12 at 4.5 eV.", "Light of 589 nm lies above the direct gap, so the index there is the real part of a complex one, which we haven't tested and which can change fast with the wavelength. The mean index doesn't rise from 656 nm to 486, where it is 3.72 and 2.81, so it has no Abbe number.", "Sunlight (AM1.5G) offers 58.2 mA/cm² above the band gap of 0.74 eV, of which a film 500 nm thick on a mirror, with no reflection at its front, absorbs 56.2. With only the radiative loss of a perfect absorber with that gap, a film's efficiency would be 23.9%.", "The order of its spins splits polarisations that the given structure makes alike, so the spread of the onsets is unsure, and the birefringence may owe something to that order.", "The remaining notes are on the crystal's structure and ground state.", "The magnetic order is undecided, since the states that were compared may fill their orbitals differently.", "In its magnetic order, a distortion strains the crystal by up to 1.0% and shifts atoms by up to 0.02 Å, which is averaged out in the structure that is given.", "Calculated moments can open a gap as narrow as this crystal's in one that is really a metal, as r²SCAN's do in TaSe₂, though a real gap may also be wider."]}, "run_times": {"this_property": ["HSE06 single point with band energies, 3 runs (26 atoms, 18 k-points, spin-polarised): from 8.1 min (bands at 7 k-points) to 14 min (bands at 13 k-points) on 32 vCPUs (AMD EPYC), summing to 32 min.", "PBEsol+U single point, 3 runs (26 atoms, 4 k-points, spin-polarised): 15 to 29 s each on 4 vCPUs (AMD EPYC), summing to 61 s.", "PBEsol+U search for the lowest filling of the orbitals (26 atoms, 4 k-points, spin-polarised, light settings): 6.9 min on 4 vCPUs (AMD EPYC).", "PBEsol+U single point (26 atoms, 4 k-points, spin-polarised): 15 s on 4 vCPUs (AMD EPYC).", "r²SCAN single point with independent-particle optics, 2 runs (26 atoms, 216 k-points, spin-polarised): 2.8 min (1 k-point for the optics, 72 empty bands) and 45 min (140 empty bands) on 16 vCPUs (AMD EPYC).", "Together these used 31 vCPU-hours."]}}